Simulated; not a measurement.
{"formula": "MgPt12In3", "space_group": "P4/mmm", "property": "orbital make-up of the electronic states", "method": {"name": "r²SCAN, with Löwdin's projections of the states", "program": "our DFT code", "known_error": "In our tests on 61 crystals, our DFT code and VASP agreed within 0.05 eV on a centre and 1 point on a share nine times in ten, but another choice of orbitals often changes a share by 10 to 60% of itself, and typically moves a centre by 0.1 eV, or by 0.3 for an early metal's d and 0.7 for a metal's p."}, "notes": ["Our DFT code projects the states on free atoms' orbitals, made orthogonal by Löwdin's method, and our own script averages over energy, so counts and shares are approximate.", "A shell's centre is the mean energy of the middle 80% of its filled states, over all its element's atoms, and its marks are the means around their 10% and 90% points. Its count includes its share of the bonds, so a formally empty shell has one too.", "Energies are from the Fermi level, and states are counted down to −12 eV, or −17 for In 5s and In 5p. A shell may have gaps between its marks, so its centre is a mean and needn't be a level. Weight in a distant band can pull a mark far out, and the centre too.", "Densities of states are of both spins, and are converged to about 5%, except beside narrow peaks and in dips. Those at the Fermi level are averaged over about 0.1 eV, so beside a steep edge they take in its tail.", "The rest of the states lies in shells that aren't named, such as most elements' outer s, or in no orbital, as between the atoms. Most metals' empty p shells aren't projected on, so their neighbours' counts and shares take in part of that weight.", "These states are calculated without spin–orbit coupling, which would split In 5p and Pt 5d."], "structure": {"cell": {"a": 3.993, "c": 15.983}, "sites": [["Mg", "1a", 0, 0, 0], ["Pt", "1c", 0.5, 0.5, 0], ["Pt", "1d", 0.5, 0.5, 0.5], ["Pt", "2h", 0.5, 0.5, 0.2472], ["Pt", "4i", 0, 0.5, 0.1204], ["Pt", "4i", 0, 0.5, 0.3735], ["In", "1b", 0, 0, 0.5], ["In", "2g", 0, 0, 0.247]], "relaxed_in": "r²SCAN", "starting_structure": "a calculated one from the Alexandria database"}, "values": {"filled_shells": {"Pt 5d": {"electrons_per_atom": 9.0, "centre_eV": -3.16, "lower_mark_eV": -5.5, "upper_mark_eV": -1.0}, "In 5s": {"electrons_per_atom": 1.2, "centre_eV": -6.35, "lower_mark_eV": -9.2, "upper_mark_eV": -0.5}, "In 5p": {"electrons_per_atom": 2.1, "centre_eV": -4.74, "lower_mark_eV": -7.6, "upper_mark_eV": -1.6}}, "states_at_the_fermi_level_per_eV_per_atom": 0.8, "mean_states_per_eV_per_atom_in_ranges_from_the_fermi_level": {"−1.5 to 0 eV": 0.95, "−0.3 to 0 eV": 0.79, "0 to 0.3 eV": 0.64, "0 to 1.5 eV": 0.27}, "shares_at_the_fermi_level_percent": {"Pt 5d": 84, "In 5s": 4, "In 5p": 2, "the rest": 10}, "states_at_the_fermi_level_per_eV_per_atom_of_its_element": {"Pt 5d": 0.9, "In 5s": 0.16, "In 5p": 0.1}}, "ground_state": {"method": "r²SCAN", "program": "our DFT code", "energy_above_hull_meV_per_atom": 2, "magnetic_order": "none"}, "notes_on_the_results": {"notes": ["Within 1.5 eV of the Fermi level the density of states, per eV and atom and averaged over about 0.1 eV, is highest (1.64) at the lower end of that range. Within 1.5 eV of the Fermi level it is lowest (0.072) at +1.00 eV."]}, "run_times": {"this_property": ["Our DFT code, r²SCAN single point with density of states (16 atoms, 243 k-points, 1,445-point k-mesh for the density of states): 24 s on 16 vCPUs (AMD EPYC)."]}}